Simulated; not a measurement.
{"formula": "CrW2Se4S2", "space_group": "Pc", "property": "altermagnetism and spin splitting", "method": {"name": "r²SCAN+rVV10", "program": "dft", "known_error": "Its classing of a given order agreed with a second analysis for all 137 antiferromagnets in our tests, so it is as sure as the calculated order and structure."}, "notes": ["The values leave out spin–orbit coupling.", "The remaining notes are on the crystal's structure and ground state.", "Without a U, r²SCAN+rVV10 can turn an insulating sulfide or selenide with moments into a metal, as r²SCAN did GaV₄S₈ in our tests, though most such metals had no gap in HSE06 either.", "r²SCAN+rVV10 can give a metal moments that are too large, or that the real one lacks, and can choose the wrong order."], "structure": {"cell": {"a": 19.093, "b": 3.265, "c": 5.65, "beta": 95.67}, "sites": [["Cr", "2a", 0, 0.2468, 0], ["W", "2a", 0.326, 0.25, 0.7767], ["W", "2a", 0.672, 0.25, 0.5588], ["Se", "2a", 0.2377, 0.2499, 0.4138], ["Se", "2a", 0.4142, 0.25, 0.4727], ["Se", "2a", 0.5838, 0.25, 0.8627], ["Se", "2a", 0.7604, 0.2499, 0.9217], ["S", "2a", 0.0747, 0.2537, 0.6917], ["S", "2a", 0.9252, 0.2535, 0.6417]], "relaxed_in": "r²SCAN+rVV10", "starting_structure": "a calculated one from the Alexandria database"}, "values": {"is_altermagnet": false, "largest_spin_moment_within_a_sphere_μB": 1.94}, "ground_state": {"method": "r²SCAN+rVV10", "program": "dft", "energy_above_hull_meV_per_atom": 111, "magnetic_order": "antiferromagnetic"}, "notes_on_the_results": {"notes": ["In the calculated order, spins are opposed in 2/3 of the Cr–Cr pairs at 3.26 Å. The real crystal's pattern can be another.", "It isn't an altermagnet, since a translation takes one spin's atoms to the other's, which makes the two spins' bands the same at every k-point. None of the orders that were searched is one.", "The remaining notes are on the crystal's structure and ground state.", "The crystal's structure is within 0.1 Å of space group R3m.", "The crystal's relaxation began in space group P3m1 with 9 atoms in the primitive cell, and didn't keep that symmetry.", "The ground state's Fermi level lies about 0.7 eV below a gap of about 0.6 eV, with 4 holes between them for every 36 atoms."]}}